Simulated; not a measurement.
{"formula": "TaRu5Si4", "space_group": "P4/mmm", "property": "relaxed structure and formation energy", "method": {"name": "r²SCAN", "program": "dft", "known_error": "On alloys and other crystals with few anions or none in our tests, it missed measured formation enthalpies by 0.05 eV per atom and volumes by 1.5% on average. Its competing phases and elements may have used any of our builds. Put on one zero, their energies agreed within 0.13 meV per atom in nine of ten, but about one magnetic run in fifty ended in another state."}, "notes": ["A learned potential took the relaxation's first steps, and DFT finished it. No distortion of lower symmetry was looked for, except any that an order of spins or orbitals brings, so the crystal may be unstable against one.", "The values with spin–orbit coupling rest on a further run, with no atom moved. All the others leave it out.", "The hull is built from a list of measured and predicted phases of these elements, in the same method. Most of those were relaxed by a learned potential and then loosely by DFT, which in a few left the potential's cell as it was.", "In our tests the cohesive energies of 22 transition metals missed by 0.4 eV per atom on average, and a compound carries its elements' errors in proportion.", "The states at the Fermi level are averaged over about 0.1 eV.", "A label such as Ru1 counts that element's sites, in the structure's order.", "The formation energy is relative to bcc Ta, hcp Ru and diamond Si.", "Our list of phases has no other structure of this formula, so none was compared."], "values": {"formation_energy_eV_per_atom": -0.618, "energy_above_hull_meV_per_atom": 18, "cohesive_energy_eV_per_atom": 6.43, "band_gap_eV": 0.0, "states_at_fermi_level_per_eV_per_atom": 0.35, "unenhanced_sommerfeld_coefficient_mJ_per_K2_per_mol_of_atoms": 0.83, "density_g_per_cm3": 10.2, "volume_Å3_per_atom": 13.0, "magnetic_order": "none", "formation_energy_with_spin_orbit_eV_per_atom": -0.616, "band_gap_with_spin_orbit_eV": 0.0, "states_at_fermi_level_with_spin_orbit_per_eV_per_atom": 0.35, "dimensions_of_bonding": 3, "is_polar": false, "nearest_neighbours_Å": {"Ru–Si": 2.45, "Ta–Ru": 2.81}, "neighbours": {"Ta": "8 Ru at 2.81 Å and 4 Ta at 2.91 Å", "Ru1": "8 Si at 2.53 Å and 6 Ru (2 at 2.89 and 4 at 2.91 Å)", "Ru2": "4 Si at 2.45 Å, 4 Ta at 2.81 Å and 5 Ru (1 at 2.89 and 4 at 2.91 Å)", "Ru3": "8 Si (4 at 2.50 and 4 at 2.58 Å) and 6 Ru (2 at 2.89 and 4 at 2.91 Å)", "Si1": "8 Ru (4 at 2.45 and 4 at 2.58 Å) and 5 Si (4 at 2.91 and 1 at 2.97 Å)", "Si2": "8 Ru (4 at 2.50 and 4 at 2.53 Å) and 6 Si (4 at 2.91, 1 at 2.94 and 1 at 2.97 Å)"}, "shortest_distances_of_other_pairs_Å": {"Ta–Si": 3.25}, "lowest_mixture_of_other_formulas": [{"formula": "RuSi", "space_group": "P2_13", "share_of_atoms": 0.65, "formation_energy_eV_per_atom": -0.66, "structure_is_from": "the Materials Project"}, {"formula": "Ta2Ru5Si", "space_group": "Pbam", "share_of_atoms": 0.2, "formation_energy_eV_per_atom": -0.505, "structure_is_by_analogy": true}, {"formula": "TaRuSi", "space_group": "Pnma", "share_of_atoms": 0.15, "formation_energy_eV_per_atom": -0.709, "structure_is_by_analogy": true}], "energy_above_that_mixture_meV_per_atom": 18}, "structure": {"cell": {"a": 2.908, "c": 15.375}, "sites": [["Ta", "1a", 0, 0, 0], ["Ru", "1d", 0.5, 0.5, 0.5], ["Ru", "2h", 0.5, 0.5, 0.1242], ["Ru", "2h", 0.5, 0.5, 0.312], ["Si", "2g", 0, 0, 0.2111], ["Si", "2g", 0, 0, 0.4043]], "relaxed_in": "r²SCAN", "before_relaxation": {"source": "a calculated one from the Alexandria database", "space_group": "P4/mmm", "cell": {"a": 2.938, "c": 15.412}, "sites": [["Ta", "1a", 0, 0, 0], ["Ru", "1d", 0.5, 0.5, 0.5], ["Ru", "2h", 0.5, 0.5, 0.1222], ["Ru", "2h", 0.5, 0.5, 0.3108], ["Si", "2g", 0, 0, 0.2107], ["Si", "2g", 0, 0, 0.404]]}}, "notes_on_the_results": {"notes": ["The relaxed crystal is itself among the listed phases, one from Alexandria.", "No lower state came from starting with parallel or opposed spins."]}, "run_times": {"relaxation_and_ground_state": ["The learned potential PET-MAD, first guess at the structure, which DFT may not use (10 atoms): 13 s on 4 vCPUs (Intel Xeon).", "r²SCAN single point, 10 runs: from 6 s (10 atoms, 288 k-points, light settings) to 79 s (20 atoms, 144 k-points, spin-polarised, light settings) on 4 vCPUs, summing to 3.7 min.", "r²SCAN relaxation (10 atoms, 324 k-points, 6 steps): 27 s on 4 vCPUs (Intel Xeon Platinum 8259CL).", "r²SCAN single point with band energies (10 atoms, 392 k-points, bands at 175 k-points): 13 s on 4 vCPUs (Intel Xeon 6975P-C).", "r²SCAN single point with density of states (10 atoms, 162 k-points, 1,296-point k-mesh for the density of states): 20 s on 4 vCPUs (Intel Xeon Platinum 8488C).", "r²SCAN+SOC single point with density of states (10 atoms, 162 k-points, 1,296-point k-mesh for the density of states): 12 s on 16 vCPUs (AMD EPYC).", "Together these used 23 vCPU-minutes."]}}